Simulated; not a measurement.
{"formula": "Rh2Pt9Cu", "space_group": "P4/mmm", "property": "magnetic ground state among collinear orders", "method": {"name": "r²SCAN", "program": "dft", "known_error": "On metals with no moment on V to Ni or in an f shell in our tests, it told rightly whether a magnet has a net moment or is an antiferromagnet in 4 of 7, gave moments to 7 of 18 that have no magnetic order, and made weak magnets' moments several times too large. Its competing phases and elements may have used any of our builds. Put on one zero, their energies agreed within 0.13 meV per atom in nine of ten, but about one magnetic run in fifty ended in another state."}, "notes": ["The moments are spins alone, and a site's is that within a sphere whose radius is about 0.4 of its atom's shortest bond.", "A label such as Pt3 counts that element's sites, in the structure's order.", "The values with spin–orbit coupling rest on a further run, with no atom moved and the spins started along c. All the others leave it out.", "The magnetic orders were compared without spin–orbit coupling, which is strong on Rh, and can change which is lowest."], "caution": "Some of these results are doubtful; see the notes after them.", "values": {"magnetic_order": "antiferromagnetic", "kind_of_order_is_decided_in_this_method": true, "net_moment_μB_per_formula_unit": 0.0, "site_moments_μB": {"Rh": [0.61, -0.61], "Pt3": [0.11, -0.11], "Pt4": [0.13, -0.13]}, "with_spin_orbit": {"sizes_of_spin_moments_μB": {"Rh": 0.16}}, "without_it_on_the_same_k_points": {"sizes_of_spin_moments_μB": {"Rh": 0.61}}, "list_of_orders": [{"order": "the ground state's order (spins opposed in all of the Rh–Rh pairs at 3.84 Å, none at 3.89 Å and all at 7.87 Å)", "energy_meV_per_magnetic_atom": -6.6}, {"order": "spins opposed in none of the Rh–Rh pairs at 3.84 Å, none at 3.89 Å and all at 7.87 Å (0.3 μB on Rh and 0.2 μB on Pt)", "energy_meV_per_magnetic_atom": -2.1}, {"order": "no moments", "energy_meV_per_magnetic_atom": 0}]}, "structure": {"cell": {"a": 3.891, "c": 11.7}, "sites": [["Rh", "2g", 0, 0, 0.3347], ["Pt", "1c", 0.5, 0.5, 0], ["Pt", "2e", 0, 0.5, 0.5], ["Pt", "2h", 0.5, 0.5, 0.3297], ["Pt", "4i", 0, 0.5, 0.1632], ["Cu", "1a", 0, 0, 0]], "relaxed_in": "r²SCAN", "starting_structure": "a calculated one from the Alexandria database"}, "ground_state": {"method": "r²SCAN", "program": "dft", "energy_above_hull_meV_per_atom": 12}, "notes_on_the_results": {"notes": ["By their coarse meshes of k-points, the list's energies can be several meV off.", "Spins are opposed in all of the Rh–Rh pairs at 3.87 Å and in none at 3.89 Å. The spins form alternating (001) layers, 3.9 to 7.8 Å apart. DFT often gives a metal weak moments that the real one lacks, so this one's may not be real.", "This is the lowest state found from 14 collinear starts. The list's distances and energies, per Rh, are from rougher runs with fewer k-points, on the structure relaxed from parallel spins. With the full k-points, and relaxed only where that promised a gain, this state lies 7.8 meV per Rh below parallel spins."]}}